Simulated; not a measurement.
{"formula": "BaSr2Eu2Cl10", "space_group": "I4/mmm", "property": "electric field gradients and quadrupole couplings", "method": {"name": "r²SCAN+rVV10", "program": "dft", "known_error": "In our tests on 74 crystals, none a known magnet or with a U, 83 quadrupole couplings lay typically 10% from the measured ones, but small ones can be far off, and in four salts with nearly degenerate d orbitals Fe's Mössbauer splittings were mostly 1.6 to 3 times too large."}, "notes": ["The gradients are for atoms at rest. Vzz is the tensor's principal value of largest size. A coupling is the size of eQVzz/h, for the isotope's tabulated quadrupole moment Q (Stone, IAEA, INDC(NDS)-0833, 2021). A site's number counts its element's sites in the structure's order.", "Spin–orbit coupling is left out, which can move the gradients at and beside Eu. In our tests it moved some heavy elements' by next to nothing, and Bi's in Bi₂Se₃ by over half.", "We haven't compared a gradient at Eu with measurement, so the known error doesn't cover it.", "The gradients are those of the magnetic state, whose order, uneven filling of the orbitals or slight distortion can give a site a gradient or an asymmetry that the structure's symmetry forbids. Where it makes a site's atoms differ, the largest is given. An NQR line leaves out the hyperfine field of that order, which would split it.", "The remaining notes are on the crystal's structure and ground state.", "r²SCAN can make the volume of a compound of divalent Eu 5% too small.", "r²SCAN puts europium's filled 4f states too high, so the real gap may be much wider than r²SCAN's.", "r²SCAN+rVV10 can choose the wrong magnetic order, or give one to a crystal that really has none."], "caution": "The crystal's structure or ground state is in some doubt; see the notes after the results.", "structure": {"cell": {"a": 4.941, "c": 35.106}, "sites": [["Ba", "2a", 0, 0, 0], ["Sr", "4e", 0, 0, 0.2006], ["Eu", "4e", 0, 0, 0.3975], ["Cl", "4d", 0, 0.5, 0.25], ["Cl", "8g", 0, 0.5, 0.0539], ["Cl", "8g", 0, 0.5, 0.1513]], "relaxed_in": "r²SCAN+rVV10", "starting_structure": "a calculated one, made by putting other elements into a structure from the Materials Project or the Crystallography Open Database and relaxing it with the learned potential PET-OMat"}, "values": {"sites": {"Ba": {"Vzz_1e21_V_per_m2": -3.17, "asymmetry": 0.0, "isotope": "137Ba", "quadrupole_coupling_size_MHz": 18.1, "highest_NQR_line_MHz": 9.05}, "Sr": {"Vzz_1e21_V_per_m2": 0.16, "asymmetry": 0.0, "isotope": "87Sr", "quadrupole_coupling_size_MHz": 1.18, "highest_NQR_line_MHz": 0.197}, "Eu": {"Vzz_1e21_V_per_m2": 0.88, "asymmetry": 0.0, "isotope": "151Eu", "quadrupole_coupling_size_MHz": 19.3, "highest_NQR_line_MHz": 5.78}, "Cl1": {"Vzz_1e21_V_per_m2": -0.26, "asymmetry": 0.0, "Vzz_axis": "along c", "isotope": "35Cl", "quadrupole_coupling_size_MHz": 0.505, "highest_NQR_line_MHz": 0.253}, "Cl2": {"Vzz_1e21_V_per_m2": -1.6, "asymmetry": 0.24, "Vzz_axis": "at right angles to c", "isotope": "35Cl", "quadrupole_coupling_size_MHz": 3.17, "highest_NQR_line_MHz": 1.6}, "Cl3": {"Vzz_1e21_V_per_m2": 0.5, "asymmetry": 0.76, "Vzz_axis": "at right angles to c", "isotope": "35Cl", "quadrupole_coupling_size_MHz": 0.989, "highest_NQR_line_MHz": 0.54}}}, "ground_state": {"method": "r²SCAN+rVV10", "program": "dft", "energy_above_hull_meV_per_atom": 23, "magnetic_order": "ferromagnetic", "kind_of_order_is_decided_in_this_method": false}, "notes_on_the_results": {"notes": ["By Löwdin's projections, Cl1's p orbital along the axis of Vzz holds 1.84 electrons, and the two across it 1.83 each on average; Cl2's p orbital along the axis of Vzz holds 1.84 electrons, and the two across it 1.82 each on average; Cl3's p orbital along the axis of Vzz holds 1.82 electrons, and the two across it 1.83 each on average. These counts move charge from anions to cations, so they compare only between sites with like neighbours, and to about 0.03 electron. In our tests an imbalance of under 0.2 electron followed the gradient poorly.", "The remaining notes are on the crystal's structure and ground state.", "The magnetic order is undecided, since the lowest states are too close to rank with confidence.", "The gap depends on the order: in r²SCAN+rVV10 and on the same k-points, another state, with opposed spins and no net moment, has a gap that is 0.07 eV wider."]}, "run_times": {"this_property": ["r²SCAN+rVV10 single point with electric field gradients (15 atoms, 128 k-points, spin-polarised): 49 s on 16 vCPUs (Intel Xeon).", "r²SCAN+rVV10 single point (15 atoms, 128 k-points, spin-polarised): 87 s on 16 vCPUs (Intel Xeon).", "Together these used 36 vCPU-minutes."]}}